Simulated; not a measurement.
{"formula": "C12H12Cl2N2Pt", "space_group": "C2/c", "property": "band gap", "method": {"name": "HSE06, without phonons or spin–orbit coupling, but for the values that name the coupling", "program": "dft", "known_error": ""}, "notes": ["If this gap lies between the filled and the empty d levels of Pt, excitations within that shell can absorb light far below it.", "HSE06's band edges were sought on its k-mesh, at points where the ground state's bands lie at or near their edges, and where its own levels pointed to a narrower gap. So a place that symmetry doesn't fix is usually taken from those bands, and is only rough.", "The change that spin–orbit coupling makes to the gap is from HSE06 made self-consistent with it.", "Coordinates of k are in the reciprocal axes of the conventional cell."], "values": {"band_gap_eV": 3.26, "gap_type": "indirect, but nearly direct", "valence_top_at": "Γ", "conduction_bottom_at": "near k = (0, 0.75, 0)", "least_direct_gap_eV": 3.28, "least_direct_gap_at": "zone-boundary point k = (1, 0, 0)", "band_gap_with_spin_orbit_eV": 3.1, "gap_type_with_spin_orbit": "direct, or nearly so", "least_direct_gap_with_spin_orbit_eV": 3.1}, "structure": {"cell": {"a": 12.834, "b": 9.09, "c": 11.873, "beta": 120.31}, "sites": [["N", "8f", 0.0657, 0.0369, 0.377], ["H", "8f", 0.0402, 0.3325, 0.8525], ["H", "8f", 0.1576, 0.1588, 0.5444], ["H", "8f", 0.1607, 0.3105, 0.0908], ["H", "8f", 0.1576, 0.4863, 0.745], ["H", "8f", 0.2158, 0.0249, 0.7705], ["H", "8f", 0.2345, 0.3419, 0.7156], ["Pt", "4e", 0, 0.2049, 0.25], ["C", "8f", 0.0346, 0.0988, 0.8207], ["C", "8f", 0.0676, 0.2248, 0.8969], ["C", "8f", 0.1345, 0.0478, 0.5068], ["C", "8f", 0.1365, 0.2123, 0.0312], ["C", "8f", 0.1737, 0.0745, 0.0887], ["C", "8f", 0.2463, 0.445, 0.7677], ["Cl", "8f", 0.0775, 0.385, 0.4079]], "relaxed_in": "r²SCAN+rVV10", "starting_structure": "a measured one from the Crystallography Open Database"}, "ground_state": {"method": "r²SCAN+rVV10", "program": "dft", "energy_above_hull_meV_per_atom": 192, "band_gap_eV": 2.41, "band_gap_with_spin_orbit_eV": 2.21, "magnetic_order": "none"}, "run_times": {"this_property": ["HSE06 single point with band energies (58 atoms, 18 k-points, bands at 6 k-points): 35 s on 32 vCPUs (Intel Xeon).", "HSE06 single point with band energies (58 atoms, 9 k-points, bands at 2 k-points): 14 s on 16 vCPUs (AMD EPYC).", "HSE06+SOC single point with band energies (58 atoms, 9 k-points, bands at 2 k-points): 3.9 min on 32 vCPUs (Intel Xeon).", "Together these used 2.5 vCPU-hours."]}}